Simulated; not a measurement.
{"formula": "ThBe13", "space_group": "Fm-3c", "property": "plasma frequency and Fermi velocity", "method": {"name": "r²SCAN", "program": "The DFT code and BoltzTraP2 26.3.1", "known_error": "In our tests on 28 metals, its plasma frequencies missed the measured ones by 13% in the median and were mostly too high, most of all in the magnets Fe and FeSn, at 1.7 and 2.6 times the measured."}, "notes": ["BoltzTraP2 interpolated the bands from 195 irreducible k-points. The sums over the Fermi surface are at 300 K, without spin–orbit coupling. The plasma frequency is Drude's, unscreened. All electrons are taken to have one mean free path λ, which isn't calculated. Correlations that make electrons heavier are left out."], "structure": {"cell": {"a": 10.353}, "sites": [["Th", "8a", 0.25, 0.25, 0.25], ["Be", "8b", 0, 0, 0], ["Be", "96i", 0, 0.1127, 0.175]], "relaxed_in": "r²SCAN", "starting_structure": "a measured one from the Crystallography Open Database"}, "values": {"plasma_frequency_eV": 4.41, "rms_fermi_velocity_1e5_m_per_s": 6.6, "resistivity_times_mean_free_path_1e-16_ohm_m2": 17.4}, "ground_state": {"method": "r²SCAN", "program": "dft", "energy_above_hull_meV_per_atom": 0, "magnetic_order": "none"}, "notes_on_the_results": {"notes": ["On their own k-mesh, these sums have 0.17 states per eV and atom at the Fermi level."]}, "run_times": {"this_property": ["r²SCAN single point with band energies, 7 runs (28 atoms, 6×6×6 k-mesh): from 6 s (bands at 20 k-points) to 22 s (bands at 320 k-points) on 16 vCPUs (AMD EPYC), summing to 89 s.", "BoltzTraP2, band interpolation and Boltzmann transport, 4 runs (28 atoms, 6 bands): from 7 s (84 irreducible k-points) to 8 s (35 irreducible k-points) on 4 vCPUs (AMD EPYC), summing to 30 s.", "Together these used 26 vCPU-minutes."]}}